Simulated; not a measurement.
{"material": "amorphous SiO₂/largely crystalline HfO₂ with an oxide layer of 75% Te and 25% Sr", "family": "dipole layers between amorphous silica and largely crystalline hafnia", "design": {"dopant": "Sr", "codopant": "Te", "share": 75}, "added_cations_1e14_per_cm2": {"Sr": 1.81, "Te": 5.44}, "method": "Learned potentials made this structure. NEP89 quenched the two films, and PET-MAD relaxed them, and then, with every mass set to 25 u, melted the middle of the stack at 5000 K, held it at 3200 K for 4.5 ps, cooled it to 1400 K in 9 ps and then to 100 K, and relaxed it. r²SCAN at 500 eV (PAW, Γ point, dipole correction) then relaxed it for up to 12 steps, towards 0.12 eV/Å. Atoms tagged 0 stayed where the potentials put them, and those tagged 2 moved as one body. The undoped stacks' and crystalline oxides' values were calculated beforehand in the DFT code, with the same PAW files. A threshold shift is the vacuum step of a blank, which is the same stack with a layer of HfO₂, less this stack's.", "check_against_measurements": "This method missed its check: for six elements, differences between mean shifts were 0.32 V off, where 0.25 was allowed and predicting no change gives 0.44. That supports a large change's direction, and not its size. The other quantities are unchecked. Measured with Sr alone, in other stacks: the most negative of five caps of unknown dose (Kirsch et al., Applied Physics Letters, 2008), whose shifts were 0.25 to 0.6 V in size (Sivasubramani et al., VLSI Symposium 2007). No measured shift was compared for Te.", "limits": "There is no silicon channel, gate metal or fixed charge, and the layer was put at the interface by hand. The potentials have no explicit long-range electrostatics. PET-MAD's energies favour large dipoles more than r²SCAN's do, so it probably exaggerates differences between layers. The slab's free faces can set its gap. The melt's height is fixed by an assumed volume for each oxide, which the added thickness mostly repeats.", "note": "This is one small glass. Its step scatters from glass to glass by 0.6 to 1.2 V, depending on the layer, so only the mean of many is a prediction. A state's shares are as the DFT code divides it among the atoms, and another division would give other shares.", "zero_of_the_shifts": "The blank only adds HfO₂ to HfO₂, which should shift nothing, yet its vacuum step lies 0.26 ± 0.05 V from that of the stack with no layer, for an unknown cause. So the zero of these shifts is unsure by about that much, and those from the blank were mostly more negative than the measured ones.", "threshold_shift_of_all_cells_V": {"mean": -0.873, "standard_error": 0.079, "cells": 127, "mean_from_the_stack_with_no_layer": -0.61}, "r2SCAN": {"vacuum_step_hafnia_less_silica_eV": -2.082, "slab_gap_eV": 2.618, "highest_filled_state_shares": {"O": 0.95, "Si": 0.04, "Hf": 0.0, "Te": 0.0, "Sr": 0.01}, "lowest_empty_state_shares": {"O": 0.43, "Si": 0.01, "Hf": 0.07, "Te": 0.49, "Sr": 0.0}, "threshold_shift_V": 0.402, "largest_force_left_eV_per_angstrom": 0.06, "dopants": {"Sr": {"effective_coordination_number": 4.86, "oxygen_bond_angstrom": 2.509, "share_of_its_oxygens_on_Si": 0.82, "share_of_its_oxygens_on_Hf": 0.0}, "Te": {"effective_coordination_number": 3.43, "oxygen_bond_angstrom": 1.933, "share_of_its_oxygens_on_Si": 0.3, "share_of_its_oxygens_on_Hf": 0.5}}, "Si_O_Si_bridges": 40, "oxygens_on_one_Si": 16, "O_O_bonds": 0}, "structure_from_the_learned_potentials": {"cell_angstrom": [10.5, 10.5, 30.0], "elements": "O O Si O O Si O Si Si O O O Si O O O O O O O O O O Si O O O O O Si Si O Si Si O O O O Si O O O O Si Si O Si Si Si O O Si Si O Si O O O Si O O O Si O Si O O Si O O O Si O O Hf O O O Hf O Hf O O O O O O Hf O O Hf O O O O O Hf O Hf O Hf O Hf O Hf Hf O Hf Hf Hf O Hf O O Hf O O Hf O Hf O Hf O O O O O O O O Hf Hf O Hf O O O O Hf O Hf O O O O O O O Te O O Te Te O O O Te Te O Sr Te O O O Sr O", "tags": "1011100100000111101111000110011001011110001000101000001011010010000110101212212112111221121111211222112222122221212121221122122111121112222112121111111111111111111111", "positions_angstrom": [[5.103, 7.733, 10.483], [4.267, 9.809, 8.865], [9.659, 9.797, 12.917], [2.303, 1.85, 12.324], [0.36, 0.295, 12.567], [1.011, 0.326, 6.818], [6.202, 9.382, 6.944], [5.544, 9.999, 14.585], [4.406, 6.244, 7.286], [1.91, 1.123, 5.716], [3.037, 5.492, 7.677], [6.726, 3.792, 5.257], [10.164, 8.204, 6.705], [1.258, 6.602, 9.974], [8.286, 0.088, 12.709], [9.26, 6.584, 10.444], [2.98, 2.592, 18.734], [7.624, 4.59, 7.675], [2.291, 9.966, 10.794], [9.851, 8.585, 11.884], [2.601, 9.818, 13.369], [3.416, 1.56, 9.822], [8.337, 10.475, 7.935], [10.288, 6.881, 9.246], [7.386, 8.302, 8.983], [1.794, 4.027, 9.402], [6.564, 9.934, 10.792], [5.408, 3.419, 7.538], [9.9, 5.67, 8.24], [4.832, 7.657, 18.219], [7.812, 2.852, 10.508], [10.489, 1.35, 7.523], [3.357, 1.663, 6.243], [1.867, 5.187, 10.546], [8.288, 2.269, 6.603], [0.847, 4.668, 11.763], [3.291, 5.319, 11.217], [5.114, 3.568, 13.843], [6.531, 8.337, 10.412], [9.252, 4.658, 5.753], [2.946, 2.609, 7.524], [0.332, 9.541, 6.092], [6.835, 10.172, 15.515], [2.288, 4.052, 7.852], [7.985, 3.82, 6.285], [8.599, 2.178, 9.239], [6.852, 0.378, 12.027], [4.647, 9.438, 7.324], [2.947, 0.142, 9.353], [0.233, 6.815, 6.07], [1.908, 10.267, 8.042], [6.268, 4.406, 8.528], [8.918, 1.454, 7.841], [4.84, 5.424, 5.92], [2.613, 10.214, 14.986], [10.433, 8.205, 8.319], [5.214, 7.312, 16.656], [6.601, 3.863, 10.002], [7.622, 9.087, 7.598], [8.839, 3.562, 11.518], [4.16, 0.255, 6.471], [5.475, 5.844, 8.495], [1.972, 0.291, 12.18], [4.175, 7.852, 7.077], [10.364, 5.351, 6.708], [8.543, 8.26, 6.545], [1.026, 4.237, 6.851], [8.908, 7.249, 11.853], [1.743, 1.108, 15.101], [4.233, 2.712, 5.327], [5.716, 0.36, 13.186], [5.255, 3.833, 5.942], [4.116, 3.939, 16.445], [6.644, 0.772, 24.683], [6.511, 2.68, 20.503], [6.647, 4.272, 24.693], [1.392, 0.77, 24.684], [5.374, 4.283, 21.121], [2.688, 9.513, 24.315], [5.797, 8.823, 18.778], [1.688, 6.237, 20.664], [9.414, 2.52, 22.924], [2.925, 0.738, 20.661], [2.725, 4.543, 20.267], [0.318, 2.493, 19.115], [9.085, 7.772, 24.736], [6.692, 6.019, 22.731], [4.012, 4.217, 18.588], [0.153, 4.316, 20.996], [6.688, 9.522, 22.726], [9.8, 0.597, 19.151], [0.673, 6.594, 18.877], [0.832, 6.455, 15.742], [5.794, 7.79, 21.173], [6.693, 2.529, 22.729], [1.986, 9.056, 15.881], [8.655, 10.098, 16.316], [1.44, 6.016, 22.731], [2.69, 2.516, 24.317], [6.644, 7.773, 24.685], [6.639, 9.484, 20.454], [10.454, 0.641, 17.152], [7.94, 9.519, 24.31], [4.16, 9.515, 22.924], [0.026, 0.77, 23.21], [7.941, 2.518, 24.314], [3.293, 8.162, 18.226], [7.941, 6.019, 24.316], [2.689, 6.014, 24.319], [0.026, 7.769, 23.21], [3.834, 7.766, 24.741], [1.936, 2.462, 20.403], [3.838, 4.264, 24.743], [9.695, 9.142, 14.438], [5.275, 7.766, 23.214], [2.696, 5.762, 17.323], [4.163, 6.017, 22.931], [1.565, 7.754, 17.349], [1.392, 7.766, 24.686], [0.029, 4.27, 23.214], [5.045, 6.207, 19.033], [1.874, 9.614, 20.713], [9.085, 0.767, 24.735], [9.412, 9.52, 22.918], [7.856, 4.359, 20.742], [3.833, 0.761, 24.737], [1.443, 2.526, 22.73], [5.323, 8.444, 14.142], [8.47, 2.169, 19.867], [5.883, 0.783, 20.918], [6.475, 5.984, 20.579], [5.28, 4.269, 23.218], [6.854, 1.872, 11.396], [9.591, 7.868, 19.351], [8.122, 0.187, 18.057], [4.165, 2.519, 22.93], [1.439, 9.517, 22.727], [9.088, 4.267, 24.737], [5.274, 0.767, 23.212], [8.015, 6.741, 19.557], [9.573, 7.243, 15.083], [1.396, 4.269, 24.692], [9.162, 1.231, 15.111], [9.413, 6.019, 22.927], [9.746, 8.257, 17.066], [0.114, 3.17, 13.905], [2.78, 7.813, 20.848], [7.672, 7.343, 15.585], [0.221, 2.046, 15.76], [3.48, 6.278, 14.574], [6.668, 4.851, 15.925], [2.452, 5.101, 15.546], [5.717, 3.258, 15.54], [8.63, 9.499, 20.172], [0.096, 7.664, 21.111], [9.216, 6.51, 13.267], [9.392, 3.897, 19.607], [0.198, 2.909, 12.044], [7.366, 7.664, 11.699], [4.305, 3.01, 11.474], [5.943, 6.701, 15.04], [4.177, 0.057, 15.302], [0.332, 0.68, 21.007], [0.706, 9.372, 19.018], [3.543, 7.606, 12.075], [5.759, 3.27, 18.772]]}, "structure_after_r2SCAN": {"cell_angstrom": [10.5, 10.5, 30.0], "elements": "O O Si O O Si O Si Si O O O Si O O O O O O O O O O Si O O O O O Si Si O Si Si O O O O Si O O O O Si Si O Si Si Si O O Si Si O Si O O O Si O O O Si O Si O O Si O O O Si O O Hf O O O Hf O Hf O O O O O O Hf O O Hf O O O O O Hf O Hf O Hf O Hf O Hf Hf O Hf Hf Hf O Hf O O Hf O O Hf O Hf O Hf O O O O O O O O Hf Hf O Hf O O O O Hf O Hf O O O O O O O Te O O Te Te O O O Te Te O Sr Te O O O Sr O", "tags": "1011100100000111101111000110011001011110001000101000001011010010000110101212212112111221121111211222112222122221212121221122122111121112222112121111111111111111111111", "positions_angstrom": [[5.035, 7.694, 10.409], [4.267, 9.809, 8.865], [9.564, 9.838, 12.754], [2.198, 1.92, 12.211], [0.28, 0.329, 12.44], [1.011, 0.326, 6.818], [6.202, 9.382, 6.944], [5.423, 10.017, 14.422], [4.406, 6.244, 7.286], [1.91, 1.123, 5.716], [3.037, 5.492, 7.677], [6.726, 3.792, 5.257], [10.164, 8.204, 6.705], [1.252, 6.628, 9.978], [8.187, 0.12, 12.583], [9.216, 6.552, 10.39], [2.763, 2.747, 18.491], [7.624, 4.59, 7.675], [2.236, 9.981, 10.729], [9.75, 8.626, 11.724], [2.535, 9.918, 13.269], [3.411, 1.56, 9.804], [8.337, 10.475, 7.935], [10.288, 6.881, 9.246], [7.386, 8.302, 8.983], [1.801, 4.031, 9.404], [6.448, 9.915, 10.723], [5.408, 3.419, 7.538], [9.9, 5.67, 8.24], [4.707, 7.766, 17.914], [7.779, 2.858, 10.483], [10.489, 1.35, 7.523], [3.357, 1.663, 6.243], [1.852, 5.203, 10.536], [8.288, 2.269, 6.603], [0.783, 4.697, 11.704], [3.26, 5.338, 11.225], [5.04, 3.562, 13.739], [6.454, 8.317, 10.358], [9.252, 4.658, 5.753], [2.946, 2.609, 7.524], [0.332, 9.541, 6.092], [6.737, 10.192, 15.309], [2.288, 4.052, 7.852], [7.985, 3.82, 6.285], [8.599, 2.178, 9.239], [6.743, 0.392, 11.922], [4.647, 9.438, 7.324], [2.945, 0.147, 9.325], [0.233, 6.815, 6.07], [1.908, 10.267, 8.042], [6.268, 4.406, 8.528], [8.918, 1.454, 7.841], [4.84, 5.424, 5.92], [2.517, 10.321, 14.873], [10.433, 8.205, 8.319], [5.077, 7.358, 16.379], [6.596, 3.9, 10.003], [7.622, 9.087, 7.598], [8.772, 3.559, 11.532], [4.16, 0.255, 6.471], [5.475, 5.844, 8.495], [1.896, 0.353, 12.073], [4.175, 7.852, 7.077], [10.364, 5.351, 6.708], [8.543, 8.26, 6.545], [1.026, 4.237, 6.851], [8.836, 7.266, 11.756], [1.717, 1.249, 15.008], [4.233, 2.712, 5.327], [5.581, 0.42, 13.056], [5.255, 3.833, 5.942], [3.989, 4.065, 16.248], [6.404, 0.941, 24.389], [6.317, 2.823, 20.206], [6.407, 4.44, 24.399], [1.153, 0.939, 24.39], [5.158, 4.436, 20.806], [2.448, 9.681, 24.02], [5.677, 8.934, 18.461], [1.466, 6.394, 20.393], [9.174, 2.688, 22.63], [2.701, 0.909, 20.428], [2.504, 4.693, 20.047], [0.095, 2.68, 18.83], [8.845, 7.94, 24.442], [6.452, 6.187, 22.437], [3.82, 4.359, 18.38], [-0.086, 4.485, 20.706], [6.449, 9.69, 22.432], [9.61, 0.767, 18.873], [0.464, 6.729, 18.623], [0.706, 6.528, 15.574], [5.577, 7.953, 20.878], [6.453, 2.697, 22.435], [1.786, 9.171, 15.693], [8.555, 10.226, 16.067], [1.201, 6.185, 22.437], [2.451, 2.684, 24.023], [6.405, 7.942, 24.391], [6.436, 9.637, 20.156], [10.351, 0.741, 16.931], [7.7, 9.687, 24.016], [3.921, 9.683, 22.63], [-0.213, 0.938, 22.916], [7.701, 2.686, 24.02], [3.176, 8.282, 17.937], [7.701, 6.187, 24.022], [2.449, 6.182, 24.025], [-0.214, 7.937, 22.916], [3.594, 7.934, 24.447], [1.702, 2.629, 20.144], [3.599, 4.433, 24.449], [9.587, 9.188, 14.271], [5.035, 7.935, 22.92], [2.54, 5.832, 17.146], [3.923, 6.185, 22.637], [1.437, 7.854, 17.144], [1.152, 7.934, 24.392], [-0.21, 4.438, 22.92], [4.882, 6.335, 18.76], [1.664, 9.772, 20.443], [8.845, 0.935, 24.441], [9.172, 9.689, 22.624], [7.654, 4.504, 20.458], [3.593, 0.929, 24.443], [1.203, 2.694, 22.436], [5.225, 8.478, 13.921], [8.267, 2.342, 19.561], [5.678, 0.931, 20.614], [6.28, 6.146, 20.301], [5.04, 4.437, 22.924], [6.771, 1.875, 11.29], [9.379, 8.03, 19.064], [7.961, 0.363, 17.776], [3.925, 2.687, 22.636], [1.199, 9.686, 22.433], [8.848, 4.436, 24.443], [5.034, 0.935, 22.917], [7.83, 6.878, 19.296], [9.441, 7.302, 14.947], [1.156, 4.437, 24.398], [9.091, 1.34, 14.881], [9.173, 6.188, 22.633], [9.539, 8.372, 16.861], [0.087, 3.202, 13.758], [2.564, 7.97, 20.541], [7.513, 7.354, 15.331], [0.133, 2.16, 15.565], [3.289, 6.382, 14.395], [6.56, 4.902, 15.75], [2.306, 5.181, 15.355], [5.602, 3.31, 15.448], [8.42, 9.656, 19.891], [-0.117, 7.833, 20.833], [9.189, 6.54, 13.154], [9.175, 4.07, 19.302], [0.153, 2.936, 11.902], [7.29, 7.651, 11.643], [4.275, 3.046, 11.424], [5.818, 6.719, 14.786], [4.092, 0.049, 15.219], [0.119, 0.859, 20.726], [0.519, 9.512, 18.76], [3.412, 7.673, 11.955], [5.568, 3.376, 18.477]]}, "run_times": ["melt and quench of 2 cells with the learned potential PET-MAD, 64 runs (166 atoms): 2,461 to 4,590 s each on 4 vCPUs (AMD EPYC, Intel Xeon).", "r²SCAN relaxation, 128 runs (166 atoms): 135 to 1,340 s each on 16 vCPUs (AMD EPYC, Intel Xeon).", "HSE06 single point, 3 runs (166 atoms): 553 to 999 s each on 16 vCPUs (AMD EPYC, Intel Xeon)."]}